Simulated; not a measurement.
{"formula": "C5H5N5O", "space_group": "P2_1/c", "property": "effective masses", "method": {"name": "r²SCAN+rVV10 without spin–orbit coupling or phonons, as the bare bands' conductivity masses, averaged over each edge's carriers at 300 K", "program": "The DFT code and BoltzTraP2 26.3.1"}, "notes": ["A carrier's mass is the harmonic mean over directions.", "The distance to the next band is the least at one k-point, among the states within 0.1 eV of the edge.", "Coordinates of k are in the reciprocal axes of the conventional cell.", "The remaining notes are on the crystal's structure and ground state.", "In a crystal of molecules, the gap in r²SCAN+rVV10 was typically 35 to 45% narrower than by G₀W₀ in our tests."], "structure": {"cell": {"a": 3.489, "b": 9.656, "c": 16.269, "beta": 97.06}, "sites": [["C", "4e", 0.0621, 0.1658, 0.2521], ["C", "4e", 0.2101, 0.2168, 0.6406], ["C", "4e", 0.251, 0.0316, 0.1361], ["C", "4e", 0.2881, 0.1618, 0.0993], ["C", "4e", 0.3604, 0.1585, 0.5223], ["H", "4e", 0.07, 0.5501, 0.7423], ["H", "4e", 0.1175, 0.5668, 0.1466], ["H", "4e", 0.1389, 0.7488, 0.1483], ["H", "4e", 0.4201, 0.0996, 0.4688], ["H", "4e", 0.4717, 0.1425, 0.9769], ["O", "4e", 0.3087, 0.5849, 0.6065], ["N", "4e", 0.0458, 0.6587, 0.172], ["N", "4e", 0.1, 0.2115, 0.7171], ["N", "4e", 0.1343, 0.0431, 0.2142], ["N", "4e", 0.2578, 0.1046, 0.5917], ["N", "4e", 0.3826, 0.2027, 0.0234]], "relaxed_in": "r²SCAN+rVV10", "starting_structure": "a measured one from the Crystallography Open Database"}, "values": {"electron_mass_mₑ": 3.3, "electron_masses_by_direction_mₑ": {"along b": 2.9, "at 23° from a": 3.0, "at 18° from [101]": 4.2}, "electron_density_of_states_mass_mₑ": 3.0, "effective_density_of_conduction_states_at_300_K_per_cm3": 1.3e+20, "conduction_bottom_at": "zone-boundary point k = (0.5, 0, 0)", "distance_to_the_next_conduction_band_eV": 0.0, "hole_mass_mₑ": 3.9, "hole_masses_by_direction_mₑ": {"at 3° from the normal to the ab plane": 1.8, "along b": 7.5, "at 3° from a": 11}, "hole_density_of_states_mass_mₑ": 5.2, "effective_density_of_valence_states_at_300_K_per_cm3": 3e+20, "valence_top_at": "zone-boundary point k = (0.5, 0, 0)", "distance_to_the_next_valence_band_eV": 0.0}, "ground_state": {"method": "r²SCAN+rVV10", "program": "dft", "energy_above_hull_meV_per_atom": 75, "magnetic_order": "none"}, "notes_on_the_results": {"on_the_method": {"known_error": "We have no test on crystals of molecules or on bands as narrow as its electrons' and holes', whose masses depend strongly on the functional, and whose real carriers often hop as small polarons."}}, "run_times": {"this_property": ["r²SCAN+rVV10 single point with band energies, 6 runs (64 atoms, 20 k-points): from 35 s (bands at 59 k-points) to 1.8 min (bands at 320 k-points) on 16 vCPUs (Intel Xeon), summing to 6.0 min.", "BoltzTraP2, band interpolation and Boltzmann transport (64 atoms, 8 bands, 537 irreducible k-points): 14 s on 4 vCPUs (AMD EPYC).", "Together these used 98 vCPU-minutes."]}}